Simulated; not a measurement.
{"formula": "ZrN", "space_group": "Fm-3m", "property": "relaxed structure and ground state", "method": {"name": "r²SCANh", "program": "dft", "in_general": "The crystal is relaxed with density functional theory in a plane-wave PAW code, using r²SCANh, a hybrid of r²SCAN with a tenth of exact exchange, with spin. DFT starts from a learned potential's guess (PET-MAD or PET-OMat) where that lies near the starting structure, and from the starting structure too where the guess goes far. A few collinear magnetic orders are tried wherever a moment survives, and the relaxation keeps the starting symmetry unless such an order lowers it. All this is at 0 K, for perfectly ordered crystals, without zero-point energy, spin–orbit coupling, a Hubbard U or long-range dispersion forces. Here r²SCAN relaxes each crystal first and searches its magnetic orders. r²SCANh then relaxes it again on a coarser k-mesh, and its energy is corrected to the usual mesh by the change that r²SCAN shows between the two. That leaves an error of about 2 meV per atom in an insulator, and up to 20 in a metal. Where both functionals give a crystal no moments and a gap of over 0.15 eV, and r²SCAN shows that the coarser mesh displaces its structure, that is corrected in the same way."}, "notes": ["r²SCANh began from r²SCAN's result, and ran on a coarser k-mesh. Its energy is corrected to the usual mesh by the change that r²SCAN shows between the two, which in a metal leaves it uncertain by 5 to 20 meV per atom."], "values": {"volume_Å3_per_atom": 11.98, "density_g_per_cm3": 7.29, "formation_energy_eV_per_atom": -1.944, "band_gap_eV": 0.0, "magnetic_order": "none"}, "structure": {"cell": {"a": 4.576}, "sites": [["Zr", "4a", 0, 0, 0], ["N", "4b", 0.5, 0.5, 0.5]], "relaxed_in": "r²SCANh", "starting_structure": "a measured one from the Crystallography Open Database", "before_relaxation": {"space_group": "Fm-3m", "cell": {"a": 4.578}, "sites": [["Zr", "4a", 0, 0, 0], ["N", "4b", 0.5, 0.5, 0.5]]}}, "measured": ["Measured at an unlisted temperature: a = 4.578 Å (Monatshefte für Chemie 106, 1137, 1975; COD 1538058). The relaxed volume is 0.1% smaller."], "notes_on_the_results": {"notes": ["Relaxed ZrN: space group Fm-3m, 2 atoms in the primitive cell, 11.98 Å³ per atom, 7.29 g/cm³", "Neighbours: Zr has 6 N at 2.29 Å and 12 Zr at 3.24 Å [ZrN₆ octahedron]. N has 6 Zr at 2.29 Å.", "Formation energy: −1.944 eV per atom, from ω-Zr (space group P6/mmm; r²SCANh puts this form 13 meV per atom lower than hcp Zr) and N₂ molecules.", "Magnetism: no moments. No lower state with moments came from a search in r²SCAN. r²SCANh wasn't started with opposed spins, with which it often opens a gap in a salt whose d levels are partly filled. So such a state may lie lower.", "r²SCAN had relaxed the crystal to 12.06 Å³ per atom.", "Band gap (r²SCANh): none, so it is a metal."]}, "run_times": {"this_calculation": ["r²SCAN single point, 6 runs (2 atoms): from 1 s (13×13×13 k-mesh, light settings) to 3 s (13×13×13 k-mesh, spin-polarised, light settings) on 4 vCPUs (AMD EPYC), summing to 11 s.", "r²SCAN relaxation, 2 runs (2 atoms, 4 steps): 5 s (15×15×15 k-mesh) and 6 s (20×20×20 k-mesh) on 4 vCPUs (AMD EPYC).", "r²SCAN+U single point, 5 runs (2 atoms): from 2 s (7×7×7 k-mesh, spin-polarised) to 5 s (13×13×13 k-mesh, spin-polarised, light settings) on 4 vCPUs, summing to 15 s.", "r²SCANh relaxation (2 atoms, 12×12×12 k-mesh, 4 steps): 1.7 min on 16 vCPUs (AMD EPYC).", "Together these used 30 vCPU-minutes."]}}